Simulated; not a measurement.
{"formula": "UMo2O8", "space_group": "Pban", "property": "Bader charges", "method": {"name": "r²SCAN+U (U = 1 eV on uranium and 2.7 eV on Mo), with Bader's analysis of the density", "program": "our DFT code", "known_error": "In our tests on over 100 crystals, our DFT code's and VASP's mean charges of an element differed by 0.01 e in the median, and by about 0.3 e at most, in perchlorates, where our DFT code's match a calculation with all the electrons."}, "notes": ["Sites are numbered by element in the order of the structure's list, and are given only where an element's atoms differ by 0.05 e or more.", "A Bader charge is not an oxidation state: in a salt it's usually smaller, and in an alloy it also counts how the atoms share the space.", "Our own script averages the atoms' charges, and gives any maximum of the density on a bond between two like atoms of a non-metal or metalloid to those atoms.", "The values leave out spin–orbit coupling.", "The remaining notes are on the crystal's structure and ground state.", "The ground state's moments on uranium are the spins alone, without the orbital moments that spin–orbit coupling brings. The real moments on uranium, and their order, may be quite different, or they may vanish.", "In our tests on UO₂, CeO₂ and CeF₃, the gap in r²SCAN+U was about 1 to 3 eV too narrow (against the measured gaps in Chen and Kaltsoyannis, J. Phys. Chem. C 126, 11426, 2022; Lukens et al., Chemical Science, 2023; and Itoh et al., Journal of Luminescence, 2009).", "r²SCAN+U can choose the wrong magnetic order, or give one to a crystal that really has none."], "values": {"mean_charges_e": {"U": 2.93, "Mo": 2.78, "O": -1.06}, "charges_of_unlike_sites_e": {"O1": -1.04, "O2": -1.17, "O3": -1.02, "O4": -1.1, "O5": -0.9, "O6": -1.18}, "mean_basin_volumes_Å3": {"U": 15.1, "Mo": 9.5, "O": 14.6}}, "structure": {"origin_choice": 2, "cell": {"a": 7.34, "b": 20.141, "c": 4.132}, "sites": [["U", "4i", 0.25, 0.0131, 0], ["Mo", "8m", 0.0025, 0.6607, 0.0943], ["O", "4g", 0.05, 0.25, 0], ["O", "4i", 0.25, 0.1334, 0], ["O", "4i", 0.25, 0.6733, 0], ["O", "4j", 0.25, 0.0146, 0.5], ["O", "8m", 0.0026, 0.6597, 0.5051], ["O", "8m", 0.0373, 0.5635, 0.0078]], "relaxed_in": "r²SCAN+U (U = 1 eV on uranium and 2.7 eV on Mo)", "starting_structure": "a measured one from the Crystallography Open Database"}, "ground_state": {"method": "r²SCAN+U", "program": "our DFT code", "energy_above_hull_meV_per_atom": 0, "magnetic_order": "antiferromagnetic"}, "run_times": {"this_property": ["Our DFT code, r²SCAN+U single point with Bader charges (88 atoms, 40 k-points, spin-polarised): 9.0 min on 16 vCPUs (AMD EPYC)."]}}